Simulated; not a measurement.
{"formula": "Fe3O4", "space_group": "Imma", "property": "sound speeds, the Debye temperature, and rough estimates of the thermal conductivity", "method": {"name": "Christoffel's equation for sound, starting from the crystal as relaxed in PBE+U (U = 3.5 eV on Fe)", "program": "dft", "in_general": "The elastic constants, from strained cells in the ground state's own method, give the speeds and the Debye temperature. Cahill's model gives the conductivity of a glass, and Slack's formula a rough one for the crystal, with no scattering calculated and the anharmonicity guessed from Poisson's ratio. In our test on 51 measured crystals, with r²SCAN's elastic constants, Slack's was typically off by a factor of 2.6, either way. The ground state's own program gives the stresses. Our own scripts fit the elastic constants to them, and apply the published formulas."}, "values": {"longitudinal_sound_speed_of_a_polycrystal_in_km/s": null, "shear_sound_speed_of_a_polycrystal_in_km/s": null, "Debye_mean_of_the_sound_speeds_in_km/s": null, "highest_sound_speed_in_any_direction_in_km/s": null, "lowest_sound_speed_in_any_direction_in_km/s": null, "acoustic_impedance_of_a_polycrystal_in_MRayl": null, "Debye_temperature_from_the_elastic_constants_in_K": null, "least_lattice_thermal_conductivity_at_300_K_by_Cahill's_model_in_W/(m_K)": null, "lattice_thermal_conductivity_at_300_K_by_Slack's_formula_in_W/(m_K)": null}, "structure": {"cell": {"a": 5.974, "b": 6.04, "c": 8.592}, "sites": [["Fe", "4a", 0, 0, 0], ["Fe", "4c", 0.25, 0.25, 0.25], ["Fe", "4e", 0, 0.25, 0.6313], ["O", "8h", 0, 0.0041, 0.2383], ["O", "8i", 0.2362, 0.25, 0.9979]], "relaxed_in": "PBE+U (U = 3.5 eV on Fe)", "starting_structure": "a measured one from the Crystallography Open Database"}, "notes_on_the_results": {"notes": ["Sound, from the elastic constants by the DFT code's PBE+U: not settled. A strained cell lies 0.4 meV per atom lower than it would if its stress were linear in the strain, so the stresses give no reliable elastic constants. That can happen where a strain lets an open shell's orbitals or spins settle into another state, or where the crystal is near an instability."]}, "run_times": {"this_calculation": ["PBE+U relaxation in a fixed cell for the elastic constants, 7 runs (14 atoms, 7×7×7 k-mesh, spin-polarised): from 11 s (1 step) to 3.5 min (10 steps) on 16 vCPUs, summing to 18 min.", "PBE+U single point for the elastic constants (14 atoms, 7×7×7 k-mesh, spin-polarised): 69 s on 4 vCPUs (Intel Xeon).", "Together these used 4.9 vCPU-hours."]}}